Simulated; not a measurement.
{"formula": "Mg2ZnO3", "space_group": "Cmc2_1", "property": "Raman spectrum", "method": {"name": "harmonic modes at Γ, from force constants, Born charges and Raman tensors by perturbation theory in r²SCAN, with Placzek's formula for a powder's areas at 532 nm and 300 K, off resonance", "program": "The DFT code, with our own scripts for the modes, their symmetries and their areas", "known_error": "In our tests on 40 insulators, half of 110 measured Raman lines were met within 1.4%, and nine in ten within 7%; the line of largest area was the one that is measured strongest in 8 of 10 crystals (whose spectra we took from memory), and no efficiency was set against a measured one."}, "notes": ["Strongest means of largest area. Widths aren't calculated, and a narrow line may stand taller.", "Only a few kinds of bond are examined in naming a mode's motion, so it may also stretch others.", "Stability away from Γ wasn't calculated.", "The remaining notes are on the crystal's structure and ground state.", "The gap in r²SCAN is typically 20 to 30% too narrow, by our tests."], "caution": "Some of these results are doubtful; see the notes after them.", "values": {"lines_allowed_by_symmetry": 33, "strongest_line_cm-1": 422, "strongest_line_percent_of_area": 16, "strongest_line_efficiency_1e-9_per_cm_per_sr": 6.1, "total_efficiency_1e-9_per_cm_per_sr": 38, "lines": [{"frequency_cm-1": 133, "symmetry": "A2", "area_percent_of_strongest": 19, "kinetic_energy_and_motion": "Zn 69%, O 17%"}, {"frequency_cm-1": 134, "symmetry": "A1", "area_percent_of_strongest": 13, "kinetic_energy_and_motion": "Zn 65%, O 18%, Mg 17%"}, {"frequency_cm-1": 173, "symmetry": "B2", "area_percent_of_strongest": "<1", "kinetic_energy_and_motion": "Zn 87%"}, {"frequency_cm-1": 191, "symmetry": "A1", "area_percent_of_strongest": 3, "kinetic_energy_and_motion": "Zn 51%, Mg 31%, O 18%"}, {"frequency_cm-1": 208, "symmetry": "B2", "area_percent_of_strongest": "<1", "kinetic_energy_and_motion": "Zn 44%, Mg 35%, O 21%"}, {"frequency_cm-1": 221, "symmetry": "A2", "area_percent_of_strongest": "<1", "kinetic_energy_and_motion": "Mg 53%, O 30%, Zn 17%"}, {"frequency_cm-1": 246, "symmetry": "B1", "area_percent_of_strongest": "<1", "kinetic_energy_and_motion": "Zn 48%, Mg 33%, O 20%"}, {"frequency_cm-1": 276, "symmetry": "A2", "area_percent_of_strongest": "<1", "kinetic_energy_and_motion": "Mg 72%, O 28%"}, {"frequency_cm-1": 281, "symmetry": "A1", "area_percent_of_strongest": 15, "kinetic_energy_and_motion": "Mg 45%, Zn 32%, O 23%"}, {"frequency_cm-1": 286, "symmetry": "B1", "area_percent_of_strongest": 3, "kinetic_energy_and_motion": "Mg 69%, O 23%"}, {"frequency_cm-1": 340, "symmetry": "B2", "area_percent_of_strongest": "<1", "kinetic_energy_and_motion": "Mg 59%, O 28%"}, {"frequency_cm-1": 345, "symmetry": "A2", "area_percent_of_strongest": 19, "kinetic_energy_and_motion": "Mg 67%, O 25%"}, {"frequency_cm-1": 377, "symmetry": "B1", "area_percent_of_strongest": 6, "kinetic_energy_and_motion": "Mg 75%, O 25%"}, {"frequency_cm-1": 378, "symmetry": "A1", "area_percent_of_strongest": 21, "kinetic_energy_and_motion": "Mg 67%, O 31%"}, {"frequency_cm-1": 411, "symmetry": "B2", "area_percent_of_strongest": 5, "kinetic_energy_and_motion": "Mg 68%, O 23%"}, {"frequency_cm-1": 422, "symmetry": "A1", "area_percent_of_strongest": 100, "kinetic_energy_and_motion": "O 72%, Mg 23%; stretches Zn–O"}, {"frequency_cm-1": 456, "symmetry": "B2", "area_percent_of_strongest": 24, "kinetic_energy_and_motion": "O 75%, Mg 21%; stretches Zn–O"}, {"frequency_cm-1": 463, "symmetry": "A2", "area_percent_of_strongest": 70, "kinetic_energy_and_motion": "O 87%; stretches Zn–O"}, {"frequency_cm-1": 474, "symmetry": "B1", "area_percent_of_strongest": 29, "kinetic_energy_and_motion": "O 79%, Mg 18%; stretches Zn–O and Mg–O"}, {"frequency_cm-1": 481, "symmetry": "A1", "area_percent_of_strongest": 50, "kinetic_energy_and_motion": "O 75%, Mg 22%; stretches Mg–O and Zn–O"}, {"frequency_cm-1": 501, "symmetry": "B2", "area_percent_of_strongest": 23, "kinetic_energy_and_motion": "O 65%, Mg 34%; stretches Mg–O"}, {"frequency_cm-1": 507, "symmetry": "A1", "area_percent_of_strongest": 65, "kinetic_energy_and_motion": "O 68%, Mg 31%; stretches Mg–O"}, {"frequency_cm-1": 508, "symmetry": "A2", "area_percent_of_strongest": 49, "kinetic_energy_and_motion": "O 64%, Mg 36%; stretches Mg–O"}, {"frequency_cm-1": 511, "symmetry": "B1", "area_percent_of_strongest": 13, "kinetic_energy_and_motion": "O 64%, Mg 36%; stretches Mg–O"}, {"frequency_cm-1": 526, "symmetry": "B2", "area_percent_of_strongest": 9, "kinetic_energy_and_motion": "O 88%; stretches Mg–O"}, {"frequency_cm-1": 528, "symmetry": "A2", "area_percent_of_strongest": "<1", "kinetic_energy_and_motion": "O 84%, Mg 16%; stretches Mg–O"}, {"frequency_cm-1": 530, "symmetry": "B1", "area_percent_of_strongest": 2, "kinetic_energy_and_motion": "O 84%, Mg 16%; stretches Mg–O"}, {"frequency_cm-1": 533, "symmetry": "A1", "area_percent_of_strongest": 27, "kinetic_energy_and_motion": "O 86%; stretches Zn–O and Mg–O"}, {"frequency_cm-1": 542, "symmetry": "B2", "area_percent_of_strongest": 9, "kinetic_energy_and_motion": "O 93%"}, {"frequency_cm-1": 544, "symmetry": "B2", "area_percent_of_strongest": 11, "kinetic_energy_and_motion": "O 70%, Mg 30%; stretches Mg–O"}, {"frequency_cm-1": 549, "symmetry": "A2", "area_percent_of_strongest": 22, "kinetic_energy_and_motion": "O 66%, Mg 34%; stretches Mg–O"}, {"frequency_cm-1": 555, "symmetry": "A1", "area_percent_of_strongest": 2, "kinetic_energy_and_motion": "O 79%, Mg 21%; stretches Mg–O"}, {"frequency_cm-1": 561, "symmetry": "B1", "area_percent_of_strongest": 8, "kinetic_energy_and_motion": "O 76%, Mg 24%; stretches Mg–O"}], "optical_modes_by_where_symmetry_allows_them": {"Raman": "8A2", "Raman and infrared": "9A1 + 7B1 + 9B2"}, "mean_electronic_permittivity": 3.17}, "structure": {"cell": {"a": 9.781, "b": 5.645, "c": 5.131}, "sites": [["Mg", "8b", 0.1663, 0.168, 0], ["Zn", "4a", 0, 0.3324, 0.4979], ["O", "4a", 0, 0.3329, 0.8865], ["O", "8b", 0.1677, 0.1648, 0.3856]], "relaxed_in": "r²SCAN", "starting_structure": "a calculated one from the Alexandria database"}, "ground_state": {"method": "r²SCAN", "program": "dft", "energy_above_hull_meV_per_atom": 72, "magnetic_order": "none"}, "notes_on_the_results": {"notes": ["The line at 463 cm⁻¹ is 70% as strong as the strongest, so the calculation's error could make them change places.", "In the vibration at 422 cm⁻¹, with the largest move of an atom taken as 0.1 Å, the first-order changes of length include −0.04 to +0.05 Å for Mg–O (1.96 to 1.98 Å long) and −0.07 to +0.11 Å for Zn–O (1.97 to 1.99 Å long, and changing most at 1.99).", "For the three strongest lines, the sites with at least 15% of the kinetic energy are: O1 (64%) and Mg (23%) in the A1 line at 422 cm⁻¹; O2 (86%) in the A2 line at 463 cm⁻¹; O2 (52%), Mg (31%) and O1 (16%) in the A1 line at 507 cm⁻¹. An element's sites are numbered in the structure's order.", "Polar modes are given at their transverse frequencies, with only the Raman area that is scattered within about 15 cm⁻¹ of those. Their longitudinal and oblique waves scatter at other frequencies, up to 692 cm⁻¹, and are left out of the lines, the total and the shares.", "The remaining notes are on the crystal's structure and ground state.", "Another structure of this formula, one from the Materials Project in space group P-3m1, lies 38 meV per atom below the crystal."]}, "run_times": {"this_property": ["r²SCAN DFPT Γ-point phonons, permittivity and Born charges with their ground state (12 atoms, 72 k-points, further k-points of its own for the field's response): 24 s on 16 vCPUs (AMD EPYC).", "r²SCAN DFPT Raman tensors and χ⁽²⁾ with their ground state (12 atoms, 3×3×3 k-mesh, 5×5×5 k-mesh for the density and further k-points of its own for the field's response): 77 s on 16 vCPUs (AMD EPYC).", "Together these used 27 vCPU-minutes."]}}